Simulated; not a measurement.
{"material": "Pt(001) on In₂O₃(0001) (corundum structure)", "family": "metal films on oxides and halides", "design": {"metal": "Pt(001)", "substrate": "rh-In2O3(0001)"}, "interface": "Pt(001) on In₂O₃(0001) (corundum structure)", "metal_structure": "fcc", "model": "A clean film on a clean face, at 0 K. It is strained to a common cell with at least six of its atoms to a layer, and never to a smaller one or a multiple of that, even where the two lattices match, so it usually meets the face at many different sites. The work of adhesion is the work to part them, or twice the metal's surface energy if that is less. The contact angle follows from it by the Young–Dupré equation.", "method": "r²SCAN+rVV10 with PAW at 450 eV, in the DFT code. The learned potential PET-MAD searched for the face's reconstruction and the film's placing, and DFT relaxed the lowest that it found, with the ceramic's lower half held and the film's outer layers rigid. There is no dipole correction. Each material's crystal and surface energy, and an insulator's band edges, were calculated once beforehand, and aren't among this design's timed runs.", "check_against_measurements": {"summary": "The work of adhesion was compared with published wetting, mostly read at second hand (Harding 1970, Ogino 1973, Li 1992, Gladkikh 2015, and others). Nearly all is of liquid drops, whose works were divided by 0.78, the median ratio of the liquids' measured tensions to the calculated surface energies. On 46 pairs, changes were 0.73 J/m² off, against 0.84 for predicting none, but changes of substrate alone were no better than predicting none, and Fe, Co and Ni on silica came out about 1 J/m² too low. So the least change is supported only for a change of metal. A single contact angle, fitted to all pairs, does better, at 0.60. Pairs that reacted in the laboratory were left out, though some are allowed here, such as Ti on MgO. The angle was not scored, and the height and the barrier are unchecked. Three pairs that were found later, on Y₂O₃ and BaTiO₃, were missed by 0.4 to 0.6 J/m², and leave those figures nearly as they are. Only 16 of the listed crystals were compared, so the rest are unchecked, as are films of Sb, Bi and compounds.", "properties": {"work of adhesion": {"bar": "missed, with an error in a change of 0.73 J/m² where at most 0.45 was allowed, and 73% of signs right where 80% were needed", "least_change_taken_as_resolved": "0.8 J/m²"}}, "failed": {"a work of adhesion's change between two substrates": "an error in a change of 0.68 J/m², against a bar of 0.45 and 0.60 for predicting no change"}}, "warnings": ["A barrier below about 1 eV may be no barrier at all, since r²SCAN's Fermi level stops near its own conduction edge, which lies up to 0.8 eV below HSE06's."], "caution": "Some of these results are doubtful; see the notes after them.", "work_of_adhesion_J_per_m2": 1.86, "work_to_part_J_per_m2": 1.86, "work_to_part_before_sides_relax_J_per_m2": 3.28, "work_to_part_by_PET_MAD_J_per_m2": 1.29, "contact_angle_degrees": 105, "metal_surface_energy_J_per_m2": 2.5, "ceramic_surface_energy_mean_of_both_faces_J_per_m2": 1.58, "first_layer_above_highest_ceramic_atom_angstrom": 1.2, "first_layer_to_nearest_ceramic_atom": {"Pt–In": {"least_angstrom": 2.56, "mean_angstrom": 2.89}, "Pt–O": {"least_angstrom": 2.19, "mean_angstrom": 2.42}}, "in_the_top_angstrom_of_a_cell_of_the_bare_face": "1 In and 3 O", "area_angstrom2": 78.5, "film_principal_strains": [0.029, -0.0098], "angle_as_laid_between_film_shortest_in_plane_bond_and_face_shortest_repeat_degrees": 0.0, "k_mesh": [5, 2, 1], "electron_barrier_with_HSE06_edges_eV": 0.07, "ceramic_HSE06_gap_on_its_mesh_eV": 2.8, "barrier_range_over_the_middle_atoms_eV": 0.29, "barrier_definition": "The bulk's HSE06 conduction edge, lined up on the electrostatic potential at the slab's middle atoms, less the slab's r²SCAN+rVV10 Fermi level. The range is the span of those atoms' line-ups. That span is between single sites of a thin, relaxed slab, and isn't the mean's error. In 173 test designs the innermost atoms alone moved the mean by at most about 0.25 eV.", "bulk_HSE06_and_r2SCAN_edges_seconds_on_16_CPUs": 55, "structure_relaxed_by_PET_MAD": {"cell_angstrom": [[5.497, 0.0, 0.0], [2.749, 14.282, 0.0], [0.0, 0.0, 26.892]], "elements": ["In", "In", "In", "O", "O", "O", "O", "O", "O", "O", "O", "O", "In", "In", "In", "In", "In", "In", "O", "O", "O", "O", "O", "O", "O", "O", "O", "In", "In", "In", "In", "In", "In", "O", "O", "O", "O", "O", "O", "O", "O", "O", "In", "In", "In", "In", "In", "In", "O", "O", "O", "O", "O", "O", "O", "O", "O", "In", "In", "In", "Pt", "Pt", "Pt", "Pt", "Pt", "Pt", "Pt", "Pt", "Pt", "Pt", "Pt", "Pt", "Pt", "Pt", "Pt", "Pt", "Pt", "Pt", "Pt", "Pt", "Pt", "Pt", "Pt", "Pt", "Pt", "Pt", "Pt", "Pt", "Pt", "Pt", "Pt", "Pt", "Pt", "Pt", "Pt", "Pt", "Pt", "Pt", "Pt", "Pt"], "positions_angstrom": [[2.747, 1.589, 5.5], [5.496, 6.35, 5.5], [2.747, 11.11, 5.5], [0.769, 1.693, 5.641], [3.518, 6.454, 5.641], [6.266, 11.215, 5.641], [0.897, 4.583, 5.643], [3.646, 9.344, 5.643], [6.395, 14.105, 5.643], [3.828, 3.248, 5.644], [6.577, 8.009, 5.644], [3.828, 12.77, 5.644], [5.497, 0.001, 6.588], [2.748, 4.762, 6.588], [5.497, 9.523, 6.588], [5.497, 3.174, 7.047], [2.749, 7.935, 7.047], [5.497, 12.696, 7.047], [4.664, 1.441, 8.082], [1.915, 6.201, 8.082], [4.664, 10.962, 8.082], [1.918, 3.316, 8.079], [4.667, 8.077, 8.079], [7.415, 12.838, 8.079], [4.413, 4.764, 8.082], [7.161, 9.524, 8.082], [1.664, 0.003, 8.082], [2.749, 1.587, 8.978], [5.497, 6.348, 8.978], [2.749, 11.108, 8.978], [-0.003, -0.016, 9.635], [2.75, 4.764, 9.613], [5.494, 9.532, 9.634], [3.557, 0.13, 10.542], [6.358, 4.907, 10.579], [3.567, 9.672, 10.549], [3.536, 3.003, 10.568], [6.32, 7.79, 10.554], [3.617, 12.537, 10.535], [1.066, 1.58, 10.564], [3.798, 6.388, 10.548], [6.608, 11.116, 10.542], [5.468, 3.147, 11.521], [2.722, 7.984, 11.547], [5.523, 12.671, 11.543], [2.724, 1.513, 12.011], [5.454, 6.374, 11.994], [2.783, 11.139, 12.002], [4.686, 4.636, 12.824], [1.937, 9.496, 13.019], [4.672, 14.12, 13.03], [4.552, 1.717, 13.044], [1.793, 6.596, 13.03], [4.674, 11.205, 12.947], [1.622, 3.001, 13.05], [4.402, 7.904, 13.022], [7.246, 12.708, 12.944], [2.758, 14.322, 13.994], [2.75, 4.746, 13.37], [5.509, 9.502, 13.977], [8.084, 9.601, 15.12], [9.812, 11.699, 15.044], [10.834, 14.204, 15.131], [9.617, 16.699, 15.143], [10.742, 19.09, 15.917], [9.624, 21.432, 15.116], [7.051, 12.128, 15.034], [6.906, 16.487, 15.15], [13.491, 19.112, 15.723], [12.382, 21.648, 15.13], [6.532, 9.173, 17.332], [9.317, 9.267, 17.367], [9.2, 12.038, 17.464], [9.283, 14.787, 17.32], [9.275, 17.568, 17.577], [9.274, 20.666, 17.567], [11.954, 11.916, 17.476], [12.063, 14.688, 17.36], [12.063, 17.511, 17.516], [12.058, 20.71, 17.516], [7.92, 10.544, 19.429], [10.669, 10.544, 19.429], [10.669, 13.401, 19.429], [10.669, 16.257, 19.429], [10.669, 19.114, 19.429], [10.668, 21.97, 19.429], [7.92, 13.401, 19.429], [7.92, 16.257, 19.429], [13.417, 19.114, 19.429], [13.417, 21.97, 19.429], [6.546, 9.116, 21.392], [9.294, 9.116, 21.392], [9.294, 11.972, 21.392], [9.294, 14.829, 21.392], [9.294, 17.685, 21.392], [9.294, 20.542, 21.392], [12.043, 11.972, 21.392], [12.043, 14.829, 21.392], [12.043, 17.685, 21.392], [12.043, 20.542, 21.392]]}, "structure_relaxed_by_DFT": {"cell_angstrom": [[5.497, 0.0, 0.0], [2.749, 14.282, 0.0], [0.0, 0.0, 26.892]], "elements": ["In", "In", "In", "O", "O", "O", "O", "O", "O", "O", "O", "O", "In", "In", "In", "In", "In", "In", "O", "O", "O", "O", "O", "O", "O", "O", "O", "In", "In", "In", "In", "In", "In", "O", "O", "O", "O", "O", "O", "O", "O", "O", "In", "In", "In", "In", "In", "In", "O", "O", "O", "O", "O", "O", "O", "O", "O", "In", "In", "In", "Pt", "Pt", "Pt", "Pt", "Pt", "Pt", "Pt", "Pt", "Pt", "Pt", "Pt", "Pt", "Pt", "Pt", "Pt", "Pt", "Pt", "Pt", "Pt", "Pt", "Pt", "Pt", "Pt", "Pt", "Pt", "Pt", "Pt", "Pt", "Pt", "Pt", "Pt", "Pt", "Pt", "Pt", "Pt", "Pt", "Pt", "Pt", "Pt", "Pt"], "positions_angstrom": [[2.747, 1.589, 5.5], [5.496, 6.35, 5.5], [2.747, 11.11, 5.5], [0.769, 1.693, 5.641], [3.518, 6.454, 5.641], [6.266, 11.215, 5.641], [0.897, 4.583, 5.643], [3.646, 9.344, 5.643], [6.395, 14.105, 5.643], [3.828, 3.248, 5.644], [6.577, 8.009, 5.644], [3.828, 12.77, 5.644], [5.497, 0.001, 6.588], [2.748, 4.762, 6.588], [5.497, 9.523, 6.588], [5.497, 3.174, 7.047], [2.749, 7.935, 7.047], [5.497, 12.696, 7.047], [4.664, 1.441, 8.082], [1.915, 6.201, 8.082], [4.664, 10.962, 8.082], [1.918, 3.316, 8.079], [4.667, 8.077, 8.079], [7.415, 12.838, 8.079], [4.413, 4.764, 8.082], [7.161, 9.524, 8.082], [1.664, 0.003, 8.082], [2.749, 1.587, 8.978], [5.497, 6.348, 8.978], [2.749, 11.108, 8.978], [-0.008, -0.021, 9.641], [2.749, 4.768, 9.617], [5.49, 9.537, 9.642], [3.55, 0.126, 10.524], [6.346, 4.907, 10.544], [3.559, 9.675, 10.53], [3.531, 3.002, 10.537], [6.318, 7.796, 10.529], [3.612, 12.536, 10.518], [1.058, 1.579, 10.53], [3.79, 6.402, 10.518], [6.599, 11.128, 10.522], [5.455, 3.144, 11.495], [2.712, 7.995, 11.544], [5.508, 12.676, 11.548], [2.707, 1.512, 11.994], [5.442, 6.383, 11.972], [2.765, 11.139, 11.996], [4.661, 4.645, 12.764], [1.91, 9.495, 12.99], [4.642, 14.135, 13.001], [4.543, 1.716, 12.995], [1.787, 6.582, 12.966], [4.664, 11.189, 12.915], [1.605, 3.027, 12.969], [4.401, 7.92, 12.982], [7.242, 12.728, 12.914], [2.743, 14.337, 14.009], [2.732, 4.744, 13.325], [5.504, 9.505, 14.0], [8.146, 9.571, 15.098], [9.758, 11.772, 14.991], [10.889, 14.268, 15.098], [9.578, 16.736, 15.095], [10.81, 19.094, 15.878], [9.602, 21.42, 15.08], [6.992, 12.089, 14.993], [6.883, 16.588, 15.07], [13.556, 19.103, 15.706], [12.365, 21.57, 15.056], [6.543, 9.194, 17.267], [9.35, 9.251, 17.357], [9.334, 12.005, 17.446], [9.291, 14.739, 17.26], [9.357, 17.548, 17.538], [9.357, 20.665, 17.53], [12.088, 11.922, 17.457], [12.095, 14.678, 17.346], [12.147, 17.501, 17.476], [12.147, 20.71, 17.473], [7.988, 10.536, 19.375], [10.736, 10.536, 19.375], [10.736, 13.392, 19.375], [10.736, 16.249, 19.375], [10.736, 19.105, 19.375], [10.736, 21.962, 19.375], [7.988, 13.392, 19.375], [7.988, 16.249, 19.375], [13.485, 19.105, 19.375], [13.485, 21.962, 19.375], [6.613, 9.108, 21.338], [9.362, 9.108, 21.338], [9.362, 11.964, 21.338], [9.362, 14.82, 21.338], [9.362, 17.677, 21.338], [9.362, 20.533, 21.338], [12.11, 11.964, 21.338], [12.11, 14.82, 21.338], [12.11, 17.677, 21.338], [12.11, 20.533, 21.338]]}, "notes_on_the_results": {"warnings": ["The first layer's atoms have moved sideways against one another by 1.0 Å in rms, so that layer has turned or rearranged under the rest of the film, and the results are for that structure. In PET-MAD this placing takes 1.29 J/m² to part, against a median of 1.29 for all 16.", "The ceramic's highest atom, from which the height is taken, is one In that stands 0.94 Å higher than the top of the bare face. It needn't have risen alone.", "Relaxed from where they part, the two sides would give 2.33 J/m². The work to part is less, since a side lies lower when it's relaxed as it was first made."]}, "run_times": ["search of a film's placings with PET-MAD (100 atoms): 195 s on 16 vCPUs (AMD EPYC).", "r²SCAN+rVV10 relaxation of a slab, 5 runs (40 to 100 atoms): 43 to 396 s each on 16 vCPUs (AMD EPYC, Intel Xeon).", "r²SCAN+rVV10 levels of a slab (100 atoms): 80 s on 16 vCPUs (AMD EPYC)."]}